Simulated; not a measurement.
{"formula": "BaAg2GaSn", "space_group": "P4/nmm", "property": "orbital make-up of the electronic states", "method": {"name": "r²SCAN, with Löwdin's projections of the states", "program": "our DFT code", "known_error": "In our tests on 61 crystals, our DFT code and VASP agreed within 0.05 eV on a centre and 1 point on a share nine times in ten, but another choice of orbitals often changes a share by 10 to 60% of itself, and typically moves a centre by 0.1 eV, or by 0.3 for an early metal's d and 0.7 for a metal's p."}, "notes": ["Our DFT code projects the states on free atoms' orbitals, made orthogonal by Löwdin's method, and our own script averages over energy, so counts and shares are approximate.", "A shell's centre is the mean energy of the middle 80% of its filled states, over all its element's atoms, and its marks are the means around their 10% and 90% points. Its count includes its share of the bonds, so a formally empty shell has one too.", "Energies are from the Fermi level, and states are counted down to −12 eV, or −17 for Ba 5p, Ga 4s, Ga 4p, Sn 5s and Sn 5p. A shell may have gaps between its marks, so its centre is a mean and needn't be a level. Weight in a distant band can pull a mark far out, and the centre too.", "Densities of states are of both spins, and are converged to about 5%, except beside narrow peaks and in dips. Those at the Fermi level are averaged over about 0.1 eV, so beside a steep edge they take in its tail.", "The rest of the states lies in shells that aren't named, such as most elements' outer s, or in no orbital, as between the atoms. Most metals' empty p shells aren't projected on, so their neighbours' counts and shares take in part of that weight.", "The empty d shell of Ba is projected on for the shares, and not for the counts.", "The d shell of Ba is wide enough to take in part of the neighbours' states, so its weight at the Fermi level can be too high.", "These states are calculated without spin–orbit coupling, which would split Ba 5p and Sn 5p."], "values": {"filled_shells": {"Ba 5p": {"electrons_per_atom": 6.0, "centre_eV": -13.78, "lower_mark_eV": -13.9, "upper_mark_eV": -13.3}, "Ag 4d": {"electrons_per_atom": 9.8, "centre_eV": -5.14, "lower_mark_eV": -5.8, "upper_mark_eV": -4.4}, "Ga 4s": {"electrons_per_atom": 1.5, "centre_eV": -6.31, "lower_mark_eV": -7.8, "upper_mark_eV": -2.0}, "Ga 4p": {"electrons_per_atom": 2.7, "centre_eV": -2.2, "lower_mark_eV": -5.8, "upper_mark_eV": -0.3}, "Sn 5s": {"electrons_per_atom": 1.7, "centre_eV": -7.06, "lower_mark_eV": -9.2, "upper_mark_eV": -2.4}, "Sn 5p": {"electrons_per_atom": 3.1, "centre_eV": -2.46, "lower_mark_eV": -6.5, "upper_mark_eV": -0.5}}, "states_at_the_fermi_level_per_eV_per_atom": 0.54, "mean_states_per_eV_per_atom_in_ranges_from_the_fermi_level": {"−1.5 to 0 eV": 0.45, "−0.3 to 0 eV": 0.42, "0 to 0.3 eV": 0.52, "0 to 1.5 eV": 0.41}, "shares_at_the_fermi_level_percent": {"Ga 4p": 40, "Ba 5d": 26, "Sn 5p": 16, "Ag 4d": 5, "Sn 5s": 3, "Ga 4s": 2, "the rest": 9}, "states_at_the_fermi_level_per_eV_per_atom_of_its_element": {"Ba 5d": 0.7, "Ag 4d": 0.074, "Ga 4s": 0.043, "Ga 4p": 1.07, "Sn 5s": 0.076, "Sn 5p": 0.43}}, "structure": {"origin_choice": 2, "cell": {"a": 4.78, "c": 10.973}, "sites": [["Ba", "2c", 0.25, 0.25, 0.2412], ["Ag", "2a", 0.75, 0.25, 0], ["Ag", "2c", 0.25, 0.25, 0.651], ["Ga", "2c", 0.25, 0.25, 0.8937], ["Sn", "2b", 0.75, 0.25, 0.5]], "relaxed_in": "r²SCAN", "starting_structure": "a calculated one from the Open Quantum Materials Database"}, "ground_state": {"method": "r²SCAN", "program": "our DFT code", "energy_above_hull_meV_per_atom": 65, "magnetic_order": "none"}, "notes_on_the_results": {"notes": ["Within 1.5 eV of the Fermi level the density of states, per eV and atom and averaged over about 0.1 eV, is highest (0.54) at +0.05 eV. Within 1.5 eV of the Fermi level it is lowest (0.28) at +1.05 eV."]}, "run_times": {"this_property": ["Our DFT code, r²SCAN single point with density of states, 2 runs (10 atoms, 256 k-points, 1,176-point k-mesh for the density of states): 34 to 39 s each on 16 vCPUs (Intel Xeon).", "Of these, the runs added for the analysis of the shells (methods run: r²SCAN) used 10 vCPU-minutes.", "Of these, the runs added for the analysis of the Fermi level (methods run: r²SCAN) used 9.1 vCPU-minutes.", "A calculation may also rest on runs that weren't added for it."]}}